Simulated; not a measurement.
{"formula": "SiAs4Se8", "space_group": "F-43m", "property": "Bader charges", "method": {"name": "r²SCAN+rVV10, with Bader's analysis of the density", "program": "our DFT code", "known_error": "In our tests on over 100 crystals, our DFT code's and VASP's mean charges of an element differed by 0.01 e in the median, and by about 0.3 e at most, in perchlorates, where our DFT code's match a calculation with all the electrons."}, "notes": ["Sites are numbered by element in the order of the structure's list, and are given only where an element's atoms differ by 0.05 e or more.", "A Bader charge is not an oxidation state: in a salt it's usually smaller, and in an alloy it also counts how the atoms share the space.", "Our own script averages the atoms' charges, and gives any maximum of the density on a bond between two like atoms of a non-metal or metalloid to those atoms."], "caution": "The crystal's structure or ground state is in some doubt; see the notes after the results.", "values": {"mean_charges_e": {"Si": 2.14, "As": 0.67, "Se": -0.6}, "charges_of_unlike_sites_e": {"Se1": -0.85, "Se2": -0.35}, "mean_basin_volumes_Å3": {"Si": 9.2, "As": 17.7, "Se": 30.6}}, "structure": {"cell": {"a": 10.911}, "sites": [["Si", "4a", 0, 0, 0], ["As", "16e", 0.3853, 0.3853, 0.3853], ["Se", "16e", 0.1207, 0.1207, 0.1207], ["Se", "16e", 0.6193, 0.6193, 0.6193]], "relaxed_in": "r²SCAN+rVV10", "starting_structure": "a calculated one from the Open Quantum Materials Database"}, "ground_state": {"method": "r²SCAN+rVV10", "program": "our DFT code", "energy_above_hull_meV_per_atom": 49, "magnetic_order": "none"}, "notes_on_the_results": {"notes": ["The remaining notes are on the crystal's structure and ground state.", "At its size, the gap in r²SCAN+rVV10 is typically 20 to 40% too narrow, by our tests, and can be under half the real one."]}, "run_times": {"this_property": ["Our DFT code, r²SCAN+rVV10 single point with Bader charges (13 atoms, 5×5×5 k-mesh): 26 s on 4 vCPUs (AMD EPYC)."]}}